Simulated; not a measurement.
{"formula": "As2S3", "space_group": "P2_1/c", "property": "relaxed structure and ground state", "method": {"name": "r²SCAN+D4", "program": "dft", "in_general": "The crystal is relaxed with density functional theory in a plane-wave PAW code, using r²SCAN+D4, with spin. That is r²SCAN, a meta-GGA functional, with the D4 correction for dispersion forces. DFT starts from a learned potential's guess (PET-MAD or PET-OMat) where that lies near the starting structure, and from the starting structure too where the guess goes far. A few collinear magnetic orders are tried wherever a moment survives, and the relaxation keeps the starting symmetry unless such an order lowers it. All this is at 0 K, for perfectly ordered crystals, without zero-point energy, spin–orbit coupling or a Hubbard U. D4 adds an attraction between pairs of atoms, whose strength goes by their elements, their numbers of neighbours and their estimated charges, and a term for triples. For many elements the pairs' strength can change abruptly with the number of neighbours, which put steps of up to 40 meV per atom in the energies of their measured crystals as we scaled the cells. Such steps turned up with Be, Na, Mg, K, Ca, Cr, Mn, Fe, Co, Ni, Rb, Sr, Tc, Ru, Pd, In, Sn, Cs, Ba, Eu, Re, Os, Tl and Pb, though seldom with some of them. Smaller ones, of up to about 7 meV per atom, also turned up with some of the other elements, most often Mo and W."}, "values": {"volume_Å3_per_atom": 23.96, "density_g_per_cm3": 3.41, "formation_energy_eV_per_atom": -0.172, "band_gap_eV": 2.15, "least_direct_gap_eV": 2.42, "magnetic_order": "none"}, "structure": {"cell": {"a": 4.323, "b": 9.697, "c": 12.187, "beta": 110.29}, "sites": [["As", "4e", 0.096, 0.3076, 0.2338], ["As", "4e", 0.3745, 0.1793, 0.0136], ["S", "4e", 0.0547, 0.7073, 0.1223], ["S", "4e", 0.1663, 0.1047, 0.1517], ["S", "4e", 0.3873, 0.6234, 0.9007]], "relaxed_in": "r²SCAN+D4", "starting_structure": "a measured one from the Crystallography Open Database", "before_relaxation": {"space_group": "P2_1/c", "cell": {"a": 4.256, "b": 9.577, "c": 12.191, "beta": 109.75}, "sites": [["As", "4e", 0.098, 0.3083, 0.2353], ["As", "4e", 0.374, 0.1788, 0.0132], ["S", "4e", 0.0634, 0.7065, 0.1223], ["S", "4e", 0.1627, 0.1028, 0.1526], ["S", "4e", 0.3934, 0.6213, 0.9015]]}}, "measured": ["Measured at an unlisted temperature: a = 4.256 Å, b = 9.577 Å, c = 12.191 Å and β = 109.75° (Mullen and Nowacki, Zeitschrift für Kristallographie 136, 48, 1972; COD 9008211). The relaxed volume is 2.5% larger. In the measured cell, the relaxed fractional coordinates put every atom within 0.04 Å of its measured place."], "notes_on_the_results": {"notes": ["Relaxed As₂S₃: space group P2_1/c, 20 atoms in the primitive cell, 23.96 Å³ per atom, 3.41 g/cm³", "Neighbours: As1 has 3 S (1 at 2.26, 1 at 2.28 and 1 at 2.29 Å) [AsS₃ trigonal pyramid]. As2 has 3 S (1 at 2.25, 1 at 2.28 and 1 at 2.29 Å) [AsS₃ trigonal pyramid]. S1 has 2 As at 2.29 Å (89° apart). S2 has 2 As at 2.28 Å (101° apart). S3 has 2 As at 2.25 and 2.26 Å (104° apart).", "The strongest bonds, judged by their lengths, form layers, and the shortest contact between those is S–S at 3.30 Å.", "DFT ends in this structure both from the starting structure and from a learned potential's guess.", "Formation energy: −0.172 eV per atom, from grey As (space group R-3m) and orthorhombic S₈ (space group Fddd).", "Magnetism: no moments survive from a start with parallel spins.", "Band gap (r²SCAN+D4): 2.15 eV, indirect, from the zone-boundary point k = (0.5, 0, 0) to a point near k = (0.06, 0.29, −0.3). The least direct gap is 2.42 eV, at a point near k = (0.01, 0, −0.16). Here k is in the reciprocal axes of the conventional cell."]}, "run_times": {"this_calculation": ["r²SCAN+D4 single point, 2 runs (20 atoms, 20 k-points, spin-polarised): 70 to 86 s each on 4 vCPUs (Intel Xeon).", "r²SCAN+D4 relaxation, 2 runs (20 atoms): 31 s (84 k-points, 2 steps) and 49 s (20 k-points, 14 steps) on 16 vCPUs (Intel Xeon).", "r²SCAN+D4 relaxation, 2 runs (20 atoms, 12 k-points): 3.5 min (5 steps) and 4.0 min (6 steps) on 4 vCPUs (Intel Xeon).", "r²SCAN+D4 single point with band energies, 3 runs (20 atoms, 20 k-points): from 19 s (bands at 72 k-points) to 21 s (bands at 38 k-points) on 16 vCPUs, summing to 59 s.", "Together these used 78 vCPU-minutes."]}}